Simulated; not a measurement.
{"formula": "MnCl2", "space_group": "R-3m", "property": "relaxed structure and ground state", "method": {"name": "MS2", "program": "VASP 6.6.1", "in_general": "The crystal is relaxed with density functional theory in VASP, a plane-wave PAW code, using MS2, a meta-GGA functional, with spin. DFT starts from a learned potential's guess (PET-MAD or PET-OMat) where that lies near the starting structure, and from the starting structure too where the guess goes far. A few collinear magnetic orders are tried wherever a moment survives, and the relaxation keeps the starting symmetry unless such an order lowers it. All this is at 0 K, for perfectly ordered crystals, without zero-point energy, spin–orbit coupling, a Hubbard U or long-range dispersion forces. VASP gives the energies, forces and stresses, and our own optimiser moves the atoms and the cell, with the stress corrected for the finite cutoff. In our tests, runs on one structure settled in states up to 0.17 eV per atom apart, and volumes were up to 8% too small."}, "caution": "Some of these results are doubtful; see the notes after them.", "values": {"volume_Å3_per_atom": 24.19, "density_g_per_cm3": 2.88, "formation_energy_eV_per_atom": -1.321, "band_gap_eV": 3.07, "least_direct_gap_eV": 3.07, "magnetic_order": "antiferromagnetic", "net_spin_moment_μB_per_formula_unit": 0.0, "largest_atomic_spin_moment_μB": 4.42}, "structure": {"cell": {"a": 3.672, "c": 18.645}, "sites": [["Mn", "3a", 0, 0, 0], ["Cl", "6c", 0, 0, 0.259]], "relaxed_in": "MS2", "starting_structure": "a calculated one from the Alexandria database", "before_relaxation": {"space_group": "R-3m", "cell": {"a": 3.71, "c": 19.604}, "sites": [["Mn", "3a", 0, 0, 0], ["Cl", "6c", 0, 0, 0.263]]}}, "notes_on_the_results": {"notes": ["Relaxed MnCl₂: space group R-3m, 3 atoms in the primitive cell, 24.19 Å³ per atom, 2.88 g/cm³", "Neighbours: Mn has 6 Cl at 2.53 Å [MnCl₆ octahedron]. Cl has 3 Mn at 2.53 Å. The shortest Mn–Mn distance is 3.67 Å.", "The strongest bonds, judged by their lengths, form layers, and the shortest contact between those is Cl–Cl at 4.04 Å.", "Formation energy: −1.321 eV per atom, from antiferromagnetic distorted δ-Mn (space group I4/mmm, not its usual form) and Cl₂ molecules.", "Magnetism: antiferromagnetic, with no net moment. Spins are opposed in 2/3 of the Mn–Mn pairs at 3.67 Å. The spins form (110) layers 1.8 Å apart, two up and two down. The moments within atomic spheres, whose radii are about 0.4 of each atom's shortest bond and so grow with it, are Mn ±4.42 μB.", "This is the lowest state found from seven collinear starts. On the structure relaxed from parallel spins, rougher runs with fewer k-points give the states these energies in meV per Mn, by the share of Mn–Mn pairs that are opposed: this order (2/3 at 3.68 Å, 1/3 at 6.38 Å and 1/3 at 6.61 Å), −4.4; 2/3 at 3.68 Å, 1/3 at 6.38 Å and 2/3 at 6.61 Å, −4.2; 2/3 at 3.68 Å, 2/3 at 6.38 Å and 1/3 at 6.61 Å, −3.4; 2/3 at 3.68 Å, 2/3 at 6.38 Å and 2/3 at 6.61 Å, −3.0; parallel, 0. With each relaxed and with the full k-points, this state lies 6.1 meV per Mn below parallel spins. The list leaves out further states, from −2.5 up.", "This order shifts atoms by up to 0.02 Å, which is averaged out in the structure above.", "Band gap (MS2): 3.07 eV, direct. That is in the zone of the magnetic cell, which is 4 times as large as the crystal's primitive cell and folds its bands."]}, "run_times": {"this_calculation": ["The learned potential PET-OMat, first guess at the structure, which DFT may not use (3 atoms): 12 s on 4 vCPUs (AMD EPYC).", "VASP, MS2 single point, 10 runs (spin-polarised, light settings): from 66 s (3 atoms, 64 k-points) to 8.5 min (12 atoms, 32 k-points) on 4 vCPUs (AMD EPYC), summing to 37 min.", "VASP, MS2 single point (12 atoms, 64 k-points, spin-polarised, light settings): 3.3 min on 16 vCPUs (AMD EPYC).", "The learned potential PET-OMat, finite-difference Hessian to precondition DFT's relaxation, 4 runs: from 10 s (3 atoms) to 13 s (6 atoms) on 4 vCPUs (AMD EPYC), summing to 48 s.", "VASP, MS2 relaxation, 4 runs (spin-polarised): from 4.6 min (3 atoms, 256 k-points, 3 steps) to 24 min (12 atoms, 64 k-points, 3 steps) on 16 vCPUs (AMD EPYC), summing to 53 min.", "VASP, MS2 single point with band energies (12 atoms, 64 k-points, bands at 115 k-points, spin-polarised): 35 min on 16 vCPUs (AMD EPYC).", "Together these used 27 vCPU-hours."]}}